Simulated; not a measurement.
{"formula": "BaAg2GeSe4", "space_group": "I222", "property": "point defect", "of": {"defect": "La on Ba's site"}, "method": {"name": "HSE06 supercell at one k-point, with the atoms held where r²SCAN+rVV10 left them after a search in PBEsol, and corrected for its size", "program": "VASP 6.6.1, with our DFT code for the band gap and the permittivities, and pydefect 0.10.1 for the correction", "known_error": "Twenty donors' levels were 0.13 eV from measured ones on average, but the eight deeper than 0.1 eV were 0.3 off and the worst 1.2."}, "notes": ["Charges from +1 to −1 were calculated, in a supercell of 48 atoms whose images lie 11.0 Å apart. There, at one mean-value k-point, away from Γ, VASP relaxed nine defect structures with PBEsol, and then, with r²SCAN+rVV10, the best at each charge that the defect held. A relaxation stops, often at its first step in the second functional, once it is predicted to gain under 4 meV more in the first or 8 meV in the second, and that gain is counted. One that runs out of steps may have up to 50 meV left. The size correction (after Kumagai and Oba) uses a static permittivity of 10.3 to 14.1 by axis, from our DFT code's perturbation theory with r²SCAN. That functional gives this crystal a direct gap of only 0.42 eV, so the permittivity is a rough one, from a coarse k-mesh that avoids the points of high symmetry.", "Where La has a partly filled d or f shell, its levels are less sure, since its structures and spins are r²SCAN's, and a hybrid too can misplace such a shell.", "Only the nearest neighbours are listed, so longer bonds may be left out.", "The remaining notes are on the crystal's structure and ground state.", "r²SCAN+rVV10 puts Cu's and Ag's filled d levels too high, so such a compound's gap is typically 0.6 to 1.1 eV too narrow, and can close."], "caution": "Some of these results are doubtful; see the notes after them.", "values": {"host_band_gap_eV": 0.92, "stable_charges": [1, 0], "further_charges_may_be_stable": true, "transition_levels": [{"charges": "+1/0", "above_valence_band_eV": null, "below_conduction_band_eV": null}]}, "structure": {"cell": {"a": 7.05, "b": 7.276, "c": 8.221}, "sites": [["Ag", "4i", 0, 0, 0.3148], ["Ba", "2b", 0.5, 0, 0], ["Ge", "2d", 0, 0.5, 0], ["Se", "8k", 0.1927, 0.3081, 0.8377]], "relaxed_in": "r²SCAN+rVV10", "starting_structure": "a measured one from the Crystallography Open Database"}, "ground_state": {"method": "r²SCAN+rVV10", "program": "our DFT code", "energy_above_hull_meV_per_atom": 0, "magnetic_order": "none"}, "notes_on_the_results": {"notes": ["VASP then ran HSE06 on two of the defect's structures and on the perfect cell, with the atoms held. Those are the states that were stable in r²SCAN or might become so, and the hybrid hasn't tested any other charge. The valence-band top is the perfect cell's highest level, moved by r²SCAN's step from its k-point to the true top, and the gap of 0.9 eV is HSE06's by our DFT code.", "The study in r²SCAN has these doubts. At a charge of −1, but for the move of the conduction-band bottom to HSE06's, electrons are bound hardly more deeply than in the perfect crystal, if at all, and may lie on the host. So that charge isn't counted. Whether a charge more negative than 0 is stable isn't known, since that turns on an energy that this method can't give. The hybrid ran only on its structures, so a level beside a charge of −1 isn't settled here either.", "As the Fermi level rises through the gap, the defect's charge goes from +1 to 0. (+1/0) isn't settled: at a charge of 0, the search for a trapped electron found only one that has at most a quarter of its orbital on any one atom, and whose depth this method can't give. Whatever that state's energy, the charges +1 and −1 cross 0.91 eV above the valence-band top and 0.02 eV below the conduction-band bottom, so the donor level is at least that deep. It isn't known whether the defect can turn negative.", "Counting from the valence-band top, the study from r²SCAN+rVV10's energies, in the same gap, has (+1/−1) unsettled at 0.73 eV. Not all of that study's levels are settled.", "At a charge of +1, it has 8 Se at 3.17 to 3.29 Å, 4 Ag at 3.90 to 4.06 Å and 2 Ge at 3.98 to 4.02 Å, where Ba had 8 Se at 3.39 Å, 4 Ag at 3.94 Å and 2 Ge at 4.11 Å."]}, "run_times": {"this_property": ["Our DFT code, r²SCAN single point, 2 runs (8 atoms): 8 s (4×4×4 k-mesh) and 15 s (192 k-points) on 4 vCPUs (AMD EPYC).", "Our DFT code, r²SCAN single point with band energies, 3 runs (8 atoms): from 12 s (108 k-points, bands at 4 k-points) to 30 s (108 k-points, bands at 95 k-points) on 4 vCPUs (AMD EPYC), summing to 55 s.", "Our DFT code, HSE06 single point with band energies (8 atoms, 4×4×4 k-mesh, bands at 1 k-point): 70 s on 16 vCPUs (AMD EPYC).", "Our DFT code, HSE06 single point (8 atoms, 4×4×4 k-mesh): 31 s on 16 vCPUs (AMD EPYC).", "Our DFT code, r²SCAN DFPT permittivity and Born charges with their ground state (8 atoms, 45 k-points): 7.3 min on 4 vCPUs (AMD EPYC).", "Our DFT code, r²SCAN DFPT Γ-point phonons with their ground state (8 atoms, 45 k-points): 8.6 min on 16 vCPUs (AMD EPYC).", "pydefect, finite-size charge corrections, 15 runs: 2 to 3 s each on 4 vCPUs, summing to 32 s.", "Its runs, timed or not, include those on the perfect crystal, and the semilocal search for the defect's structures."]}}